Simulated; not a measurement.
{"formula": "MgZnSe2", "space_group": "Pmn2_1", "property": "point defect", "of": {"defect": "Zn on Mg's site"}, "method": {"name": "HSE06 supercell at one k-point, with the atoms held where r²SCAN+rVV10 left them after a search in PBEsol, and corrected for its size", "program": "VASP 6.6.1, with our DFT code for the band gap and the permittivities, and pydefect 0.10.1 for the correction", "known_error": "This sort of defect wasn't checked systematically, but donors' levels deeper than 0.1 eV were 0.3 eV from measured ones on average, and anion vacancies' 0.5 eV."}, "notes": ["Charges from +2 to −2 were calculated, in a supercell of 48 atoms whose images lie 9.8 Å apart. There, at one mean-value k-point, away from Γ, VASP relaxed 16 defect structures with PBEsol, and then, with r²SCAN+rVV10, the best at each charge that the defect held. A relaxation stops, often at its first step in the second functional, once it is predicted to gain under 4 meV more in the first or 8 meV in the second, and that gain is counted. One that runs out of steps may have up to 50 meV left. The size correction (after Kumagai and Oba) uses a static permittivity of 7.6 to 8.2 by axis.", "VASP then ran HSE06 on one of the defect's structures and on the perfect cell, with the atoms held. Those are the states that were stable in r²SCAN or might become so, and the hybrid hasn't tested any other charge. The valence-band top is the perfect cell's highest level, moved by r²SCAN's step from its k-point to the true top, and the gap of 3.0 eV is HSE06's by our DFT code.", "An electron that might trap itself beside it wasn't sought. Only the nearest neighbours are listed, so longer bonds may be left out.", "The remaining notes are on the crystal's structure and ground state.", "The gap in r²SCAN+rVV10 is typically 20 to 30% too narrow, by our tests."], "caution": "Some of these results are doubtful; see the notes after them.", "structure": {"cell": {"a": 4.079, "b": 7.131, "c": 6.657}, "sites": [["Mg", "2a", 0, 0.0864, 0], ["Zn", "2a", 0, 0.4209, 0.499], ["Se", "2a", 0, 0.0958, 0.6168], ["Se", "2a", 0, 0.4262, 0.129]], "relaxed_in": "r²SCAN+rVV10", "starting_structure": "a calculated one from the Alexandria database"}, "values": {"host_band_gap_eV": 3.01, "stable_charges": [0], "transition_levels": []}, "ground_state": {"method": "r²SCAN+rVV10", "program": "our DFT code", "energy_above_hull_meV_per_atom": 27, "magnetic_order": "none"}, "notes_on_the_results": {"notes": ["The defect is neutral at every Fermi level, with no level found in the gap. No positive state was found to be stable in the gap. No negative state was found to be stable in the gap.", "Counting from the valence-band top, the study from r²SCAN+rVV10's energies, in the same gap, has no level in the gap.", "At a charge of 0, it has 4 Se at 2.45 Å, where Mg had 4 Se at 2.54 to 2.57 Å.", "HSE06 often makes so wide a gap too narrow, by a few tenths of an eV or, in the widest, by over 2 eV, so levels may lie further from one edge or both than is given, and one just inside the true gap may be missed.", "Another form of this crystal is 3 meV per atom lower, so this one may be unstable to a distortion that this supercell can't hold."]}, "run_times": {"this_property": ["Our DFT code, r²SCAN single point, 2 runs (8 atoms): 9 s (54 k-points) and 15 s (192 k-points) on 4 vCPUs (AMD EPYC).", "Our DFT code, r²SCAN single point with band energies, 3 runs (8 atoms): from 8 s (54 k-points, bands at 4 k-points) to 15 s (108 k-points, bands at 4 k-points) on 4 vCPUs (AMD EPYC), summing to 37 s.", "Our DFT code, HSE06 single point (8 atoms, 54 k-points): 28 s on 16 vCPUs (AMD EPYC).", "Our DFT code, r²SCAN DFPT Γ-point phonons, permittivity and Born charges with their ground state (8 atoms, 90 k-points, further k-points of its own for the field's response): 63 s on 16 vCPUs (AMD EPYC).", "pydefect, finite-size charge corrections, 17 runs: 2 to 3 s each on 4 vCPUs (AMD EPYC), summing to 37 s.", "Its runs, timed or not, include those on the perfect crystal, and the semilocal search for the defect's structures."]}}